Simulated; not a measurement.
{"formula": "Y4Rh3Ga", "space_group": "Pmm2", "property": "plasma frequency and Fermi velocity", "method": {"name": "r²SCAN", "program": "The DFT code and BoltzTraP2 26.3.1", "known_error": "In our tests on 28 metals, its plasma frequencies missed the measured ones by 13% in the median and were mostly too high, most of all in the magnets Fe and FeSn, at 1.7 and 2.6 times the measured."}, "notes": ["BoltzTraP2 interpolated the bands from 504 irreducible k-points. The sums over the Fermi surface are at 300 K, without spin–orbit coupling. The plasma frequency is Drude's, unscreened. All electrons are taken to have one mean free path λ, which isn't calculated. Correlations that make electrons heavier are left out."], "structure": {"cell": {"a": 3.816, "b": 4.302, "c": 10.613}, "sites": [["Y", "1a", 0, 0, 0], ["Y", "1b", 0, 0.5, 0.2966], ["Y", "1c", 0.5, 0, 0.5078], ["Y", "1d", 0.5, 0.5, 0.7772], ["Rh", "1a", 0, 0, 0.7328], ["Rh", "1b", 0, 0.5, 0.56], ["Rh", "1c", 0.5, 0, 0.2145], ["Ga", "1d", 0.5, 0.5, 0.078]], "relaxed_in": "r²SCAN", "starting_structure": "a calculated one from the Alexandria database"}, "values": {"plasma_frequency_eV": 2.5, "rms_fermi_velocity_1e5_m_per_s": 2.69, "resistivity_times_mean_free_path_1e-16_ohm_m2": 24.7, "lowest_plasma_frequency_eV": 1.81, "highest_plasma_frequency_eV": 2.8, "resistivity_times_mean_free_path_along_best_axis_1e-16_ohm_m2": 20.0, "resistivity_times_mean_free_path_along_worst_axis_1e-16_ohm_m2": 43.0}, "ground_state": {"method": "r²SCAN", "program": "dft", "energy_above_hull_meV_per_atom": 48, "magnetic_order": "none"}, "notes_on_the_results": {"notes": ["The plasma frequency is 2.80 eV along a, 2.76 along b and 1.81 along c, with a root mean square of 2.50. On their own k-mesh, these sums have 0.72 states per eV and atom at the Fermi level.", "The resistivity times λ is 20.0 × 10⁻¹⁶ Ω m² along b, 20.7 along a and 43.0 along c, with a harmonic mean of 24.7."]}, "run_times": {"this_property": ["r²SCAN single point with band energies (8 atoms, 270 k-points, bands at 90 k-points): 25 s on 4 vCPUs (AMD EPYC).", "r²SCAN single point with band energies, 4 runs (8 atoms, 270 k-points): from 14 s (bands at 216 k-points) to 21 s (bands at 320 k-points) on 16 vCPUs (AMD EPYC), summing to 67 s.", "BoltzTraP2, band interpolation and Boltzmann transport, 3 runs (8 atoms, 5 bands): from 3 s (90 irreducible k-points) to 3 s (504 irreducible k-points) on 4 vCPUs (Intel Xeon), summing to 9 s.", "Together these used 20 vCPU-minutes."]}}